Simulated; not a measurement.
{"formula": "V2Co2Pt", "space_group": "P4/mbm", "property": "relaxed structure and formation energy", "method": {"name": "r²SCAN", "program": "dft", "known_error": "On magnetic metals in our tests, it missed measured formation enthalpies by 0.08 eV per atom and volumes by 2% on average. Its competing phases and elements may have used any of our builds. Put on one zero, their energies agreed within 0.13 meV per atom in nine of ten, but about one magnetic run in fifty ended in another state."}, "notes": ["A learned potential took the relaxation's first steps, and DFT finished it. No distortion of lower symmetry was looked for, except any that an order of spins or orbitals brings, so the crystal may be unstable against one.", "The values with spin–orbit coupling rest on a further run, with no atom moved and the spins started along c. All the others leave it out.", "The hull is built from a list of measured and predicted phases of these elements, in the same method. Most of those were relaxed by a learned potential and then loosely by DFT, which in a few left the potential's cell as it was.", "In our tests the cohesive energies of 22 transition metals missed by 0.4 eV per atom on average, and a compound carries its elements' errors in proportion.", "The states at the Fermi level are averaged over about 0.1 eV.", "The formation energy is relative to bcc V, ferromagnetic fcc Co (lower in r²SCAN than its usual form) and fcc Pt.", "Our list of phases has no other structure of this formula, so none was compared.", "r²SCAN puts the magnetic metals Cr, Fe and Co too low in energy beside many of their compounds, so one that has been made can seem unstable, most of all where that element is among its competing phases. In our tests, the formation energies of CoSb, Co₂P, Zr₂Co, HfCo₂, FeGe, FeSi and Cr₃Si lay about 0.1 to 0.2 eV per atom above measured ones, but those of Pt's alloys with Cr or Fe (CrPt₃, FePt, FePt₃ and Fe₃Pt) lay about as far below.", "r²SCAN can give a metal moments that are too large, or that the real one lacks, and can choose the wrong order."], "structure": {"cell": {"a": 6.658, "c": 2.76}, "sites": [["V", "4g", 0.1705, 0.6705, 0], ["Co", "4h", 0.3709, 0.8709, 0.5], ["Pt", "2b", 0, 0, 0.5]], "relaxed_in": "r²SCAN", "before_relaxation": {"source": "a calculated one from the Alexandria database", "space_group": "P4/mbm", "cell": {"a": 6.72, "c": 2.767}, "sites": [["V", "4g", 0.1704, 0.6704, 0], ["Co", "4h", 0.3711, 0.8711, 0.5], ["Pt", "2b", 0, 0, 0.5]]}}, "values": {"formation_energy_eV_per_atom": -0.249, "energy_above_hull_meV_per_atom": 84, "cohesive_energy_eV_per_atom": 5.14, "band_gap_eV": 0.0, "states_at_fermi_level_per_eV_per_atom": 0.4, "unenhanced_sommerfeld_coefficient_mJ_per_K2_per_mol_of_atoms": 0.94, "density_g_per_cm3": 11.26, "volume_Å3_per_atom": 12.23, "magnetic_order": "antiferromagnetic", "kind_of_order_is_decided_in_this_method": true, "net_moment_μB_per_formula_unit": 0.0, "formation_energy_with_spin_orbit_eV_per_atom": -0.249, "band_gap_with_spin_orbit_eV": 0.0, "states_at_fermi_level_with_spin_orbit_per_eV_per_atom": 0.4, "dimensions_of_bonding": 3, "is_polar": false, "nearest_neighbours_Å": {"V–Co": 2.34, "Co–Pt": 2.61}, "neighbours": {"V": "6 Co (2 at 2.34 and 4 at 2.44 Å), 2 V at 2.76 Å and 4 Pt at 2.83 Å", "Co": "6 V (2 at 2.34 and 4 at 2.44 Å), 3 Co (1 at 2.43 and 2 at 2.76 Å) and 2 Pt at 2.61 Å", "Pt": "4 Co at 2.61 Å, 2 Pt at 2.76 Å and 8 V at 2.83 Å"}, "lowest_mixture_of_other_formulas": [{"formula": "VCo", "space_group": "Pm-3m", "share_of_atoms": 0.4, "formation_energy_eV_per_atom": -0.155, "structure_is_from": "the Materials Project"}, {"formula": "VPt", "space_group": "Pmma", "share_of_atoms": 0.4, "formation_energy_eV_per_atom": -0.678, "structure_is_from": "the Materials Project"}, {"formula": "Co", "share_of_atoms": 0.2}], "energy_above_that_mixture_meV_per_atom": 84}, "run_times": {"relaxation_and_ground_state": ["The learned potential PET-OMat, first guess at the structure, which DFT may not use (10 atoms): 26 s on 4 vCPUs (AMD EPYC).", "r²SCAN single point, 5 runs (spin-polarised): from 33 s (10 atoms, 80 k-points) to 3.0 min (20 atoms, 128 k-points, light settings) on 4 vCPUs (AMD EPYC), summing to 12 min.", "r²SCAN single point, 9 runs (20 atoms, spin-polarised, light settings): from 44 s (128 k-points) to 2.7 min (160 k-points) on 16 vCPUs (AMD EPYC), summing to 13 min.", "r²SCAN relaxation, 2 runs (10 atoms, spin-polarised): 13 s (288 k-points, 5 steps) and 21 s (704 k-points, 4 steps) on 16 vCPUs (AMD EPYC).", "r²SCAN single point, 26 runs (10 atoms): from 11 s (252 k-points, light settings) to 44 s (252 k-points, spin-polarised, light settings) on 4 vCPUs (AMD EPYC), summing to 13 min.", "r²SCAN single point, 12 runs (spin-polarised): from 11 s (20 atoms, 126 k-points, light settings) to 19 s (10 atoms, 704 k-points) on 16 vCPUs (AMD EPYC), summing to 3.1 min.", "r²SCAN single point with band energies (10 atoms, 704 k-points, bands at 294 k-points, spin-polarised): 36 s on 16 vCPUs (AMD EPYC).", "r²SCAN single point with density of states (10 atoms, 162 k-points, 1,296-point k-mesh for the density of states, spin-polarised): 18 s on 16 vCPUs (AMD EPYC).", "r²SCAN+SOC single point with density of states (10 atoms, 162 k-points, 1,296-point k-mesh for the density of states): 41 s on 16 vCPUs (AMD EPYC).", "Together these used 6.7 vCPU-hours."]}}